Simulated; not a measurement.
{"formula": "CaInGa3", "space_group": "Pmn2_1", "property": "electric field gradients and quadrupole couplings", "method": {"name": "r²SCAN", "program": "dft", "known_error": "In our tests on 74 crystals, 83 quadrupole couplings of various elements lay typically 10% from the measured ones, and within 25% four times in five, though small ones can be far off."}, "notes": ["The gradients are for atoms at rest. Vzz is the tensor's principal value of largest size. A coupling is the size of eQVzz/h, for the isotope's tabulated quadrupole moment Q (Stone, IAEA, INDC(NDS)-0833, 2021). A site's number counts its element's sites in the structure's order.", "Spin–orbit coupling is left out, which can move the gradients at and beside In. In our tests it moved some heavy elements' by next to nothing, and Bi's in Bi₂Se₃ by over half."], "caution": "Some of these results are doubtful; see the notes after them.", "values": {"sites": {"Ca": {"Vzz_1e21_V_per_m2": 1.76, "asymmetry": 0.25, "isotope": "43Ca", "quadrupole_coupling_size_MHz": 1.73, "highest_NQR_line_MHz": 0.369}, "In": {"Vzz_1e21_V_per_m2": 6.21, "asymmetry": 0.74, "isotope": "115In", "quadrupole_coupling_size_MHz": 116, "highest_NQR_line_MHz": 18.4}, "Ga1": {"Vzz_1e21_V_per_m2": 3.28, "asymmetry": 0.65, "Vzz_axis": "at 88° to its shortest bond (to In)", "isotope": "69Ga", "quadrupole_coupling_size_MHz": 13.6, "highest_NQR_line_MHz": 7.24}, "Ga2": {"Vzz_1e21_V_per_m2": 3.0, "asymmetry": 0.22, "Vzz_axis": "towards a neighbouring Ga", "isotope": "69Ga", "quadrupole_coupling_size_MHz": 12.4, "highest_NQR_line_MHz": 6.25}}}, "structure": {"cell": {"a": 5.836, "b": 6.189, "c": 6.133}, "sites": [["Ca", "2a", 0, 0.2388, 0], ["In", "2a", 0, 0.6035, 0.3474], ["Ga", "2a", 0, 0.9038, 0.6534], ["Ga", "4b", 0.2466, 0.2349, 0.49]], "relaxed_in": "r²SCAN", "starting_structure": "a calculated one from the Alexandria database"}, "ground_state": {"method": "r²SCAN", "program": "dft", "energy_above_hull_meV_per_atom": 85, "magnetic_order": "none"}, "notes_on_the_results": {"notes": ["By Löwdin's projections, Ga1's p orbital along the axis of Vzz holds 0.67 electrons, and the two across it 0.80 each on average; Ga2's p orbital along the axis of Vzz holds 0.62 electrons, and the two across it 0.71 each on average. These counts move charge from anions to cations, so they compare only between sites with like neighbours, and to about 0.03 electron. In our tests an imbalance of under 0.2 electron followed the gradient poorly.", "At Ca and In, a coarser mesh of k-points may change the gradient by up to a quarter, or by 0.04 × 10²¹ V/m² where it is small."]}, "run_times": {"this_property": ["r²SCAN single point with electric field gradients, 2 runs (10 atoms): 24 s (1,800 k-points) and 27 s (896 k-points) on 16 vCPUs.", "r²SCAN single point (10 atoms, 420 k-points): 59 s on 4 vCPUs (Intel Xeon).", "Together these used 18 vCPU-minutes."]}}